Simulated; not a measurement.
{"formula": "Ag2ZnP2S6", "space_group": "C2/c", "property": "Bader charges", "method": {"name": "r²SCAN+rVV10, with Bader's analysis of the density", "program": "our DFT code", "known_error": "In our tests on over 100 crystals, our DFT code's and VASP's mean charges of an element differed by 0.01 e in the median, and by about 0.3 e at most, in perchlorates, where our DFT code's match a calculation with all the electrons."}, "notes": ["Sites are numbered by element in the order of the structure's list, and are given only where an element's atoms differ by 0.05 e or more.", "A Bader charge is not an oxidation state: in a salt it's usually smaller, and in an alloy it also counts how the atoms share the space.", "Our own script averages the atoms' charges, and gives any maximum of the density on a bond between two like atoms of a non-metal or metalloid to those atoms.", "The remaining notes are on the crystal's structure and ground state.", "r²SCAN+rVV10 puts Cu's and Ag's filled d levels too high, so such a compound's gap is typically 0.6 to 1.1 eV too narrow, and can close."], "values": {"mean_charges_e": {"Ag": 0.44, "Zn": 1.02, "P": 1.24, "S": -0.73}, "charges_of_unlike_sites_e": {"S1": -0.7, "S2": -0.73, "S3": -0.76, "S4": -0.71, "S5": -0.73, "S6": -0.73}, "mean_basin_volumes_Å3": {"Ag": 20.6, "Zn": 11.9, "P": 11.3, "S": 24.7}}, "structure": {"cell": {"a": 6.319, "b": 10.851, "c": 26.334, "beta": 97.25}, "sites": [["Ag", "8f", 0.1085, 0.0913, 0.0592], ["Ag", "8f", 0.1136, 0.1172, 0.1745], ["Zn", "8f", 0.0944, 0.4472, 0.131], ["P", "8f", 0.1148, 0.2367, 0.5813], ["P", "8f", 0.1258, 0.2202, 0.6666], ["S", "8f", 0.0062, 0.4111, 0.5622], ["S", "8f", 0.0791, 0.2891, 0.4332], ["S", "8f", 0.0927, 0.1065, 0.9478], ["S", "8f", 0.1776, 0.4247, 0.3111], ["S", "8f", 0.1743, 0.1892, 0.8148], ["S", "8f", 0.2577, 0.1168, 0.3039]], "relaxed_in": "r²SCAN+rVV10", "starting_structure": "a calculated one from the Materials Project"}, "ground_state": {"method": "r²SCAN+rVV10", "program": "our DFT code", "energy_above_hull_meV_per_atom": 0, "magnetic_order": "none"}, "run_times": {"this_property": ["Our DFT code, r²SCAN+rVV10 single point with Bader charges (44 atoms, 48 k-points): 43 s on 16 vCPUs (AMD EPYC)."]}}